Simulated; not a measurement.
{"formula": "Ni3(BO3)2", "space_group": "Pnnm", "property": "the electronic and static permittivities, Born charges and optical vibrations at Γ", "method": {"name": "the dielectric response, starting from the crystal as relaxed in PBE+D3", "program": "our DFT code", "run_in": "PBE+D3", "as_run": ["Our DFT code calculated the response to a field and the vibrations at Γ by perturbation theory in PBE+D3, for the relaxed crystal, in its magnetic order and averaged over that order's domains."], "by_quantity": ["birefringence: PBE+D3, of the electrons alone, at long wavelengths; in size", "refractive index: PBE+D3, of the electrons alone, at long wavelengths"], "in_general": "Perturbation theory gives the electronic permittivity and, except in most magnets, the Born charges. Where it can't take the ground state's functional, another stands in. Harmonic vibrations give the ions' part. Against measurements, r²SCAN's electronic permittivity was typically 5% off (HSE06's 2%), at worst 31% high or 66% low, and the top frequency 3%. Across 120 crystals, r²SCAN's static permittivity was typically 4% off below 20, and 21% above. Our DFT code gives the electrons' response and force constants. A repeat uses VASP. Our own scripts take slopes where runs give only forces or Berry phases, impose symmetry and sum rules, find the modes, and apply Gonze and Lee's formulas.", "caveats": ["In our tests r²SCAN's ε∞ was 7% above measurement in GaAs, but 29% in Cu₂O, whose band edge has d states."]}, "notes": ["Our DFT code calculated the response to a field and the vibrations at Γ by perturbation theory in PBE+D3, for the relaxed crystal, in its magnetic order and averaged over that order's domains."], "caution": "Some of these results are doubtful; see the notes after them.", "structure": {"cell": {"a": 4.458, "b": 5.427, "c": 8.294}, "sites": [["Ni", "2a", 0, 0, 0], ["Ni", "4f", 0, 0.5, 0.1838], ["B", "4g", 0.4596, 0.2538, 0], ["O", "4g", 0.2435, 0.6758, 0], ["O", "8h", 0.2006, 0.7016, 0.3588]], "relaxed_in": "PBE+D3", "starting_structure": "a measured one from the Crystallography Open Database"}, "values": {"electronic_permittivity": 6.42, "static_permittivity": 10.1, "refractive_index": 2.534, "birefringence": 0.159, "lowest_optical_vibration_at_Γ_in_cm⁻¹": 125, "highest_vibration_at_Γ_without_the_longitudinal_shift_in_cm⁻¹": 1236, "highest_vibration_at_Γ_with_the_longitudinal_shift_in_cm⁻¹": 1315}, "notes_on_the_results": {"notes": ["Electronic permittivity ε∞, with the ions held: 6.93 along a, 6.22 along b and 6.12 along c, with a mean of 6.42. Well below the gap and above the vibrations, the mean gives a refractive index of 2.534, and the birefringence is 0.159. In PBE+D3, whose gaps are usually too narrow, the least direct gap is only 1.14 eV, so the index and the figures that follow from it may be too large. In our tests r²SCAN's ε∞ was 7% above measurement in GaAs, but 29% in Cu₂O, whose band edge has d states.", "Born charges in e, as means over directions: Ni1 +1.86 (principal values +1.13, +1.93 and +2.52), Ni2 +2.06 (principal values +1.82, +2.10 and +2.27), B +2.29 (principal values +1.10, +2.21 and +3.57), O1 −1.90 (principal values −2.79, −1.66 and −1.25), O2 −1.69 (principal values −2.08, −1.57 and −1.42).", "Static permittivity, with the ions free and the cell held: 11.2 along a, 10.2 along b and 8.94 along c, with a mean of 10.1. Of the 3.70 that the ions add to the mean, 0.52 comes from the vibration at 303 cm⁻¹ (kinetic energy 52% O, 32% Ni and 16% B), 0.46 from that at 349 cm⁻¹ (53% Ni and 41% O) and 0.42 from that at 326 cm⁻¹ (54% Ni and 38% O). The lowest vibration that adds 0.1 or more is at 243 cm⁻¹ (88% Ni), and adds 0.19. The polar vibrations' mean frequency, weighted by what each adds and taken over inverse squares, is 361 cm⁻¹.", "Optical vibrations at Γ, without the longitudinal shift, run from 125 to 1236 cm⁻¹, and number 63. The lowest one's kinetic energy is 57% Ni and 36% O, and the highest one's 74% B and 26% O. With the field that a long polar wave brings, the highest frequency in any direction is 1315 cm⁻¹."], "on_the_method": {"caveats": ["In PBE+D3, whose gaps are usually too narrow, the least direct gap is only 1.14 eV, so the index and the figures that follow from it may be too large.", "D3's coefficients change steeply with this crystal's size, which may have given it a false cell, energy, modulus or magnetic order."]}}, "run_times": {"this_calculation": ["Our DFT code, PBE+D3 DFPT Γ-point phonons, permittivity and Born charges with their ground state (44 atoms, 60 k-points, 144-point k-mesh for the field's response in a reduced basis, spin-polarised): 1.8 h on 32 vCPUs (AMD EPYC)."]}}